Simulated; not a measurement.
{"formula": "Cs2MnP4O12", "space_group": "P2_1/c", "property": "altermagnetism and spin splitting", "method": {"name": "r²SCAN+U (U = 1.7 eV on Mn)", "program": "dft", "known_error": "Its classing of a given order agreed with a second analysis for all 137 antiferromagnets in our tests, so it is as sure as the calculated order and structure."}, "notes": ["The remaining notes are on the crystal's structure and ground state.", "In our tests on oxides of divalent Mn or Ni, the gap in r²SCAN with a U was mostly too narrow, by up to 1.8 eV.", "r²SCAN+U can choose the wrong magnetic order, or give one to a crystal that really has none."], "values": {"is_altermagnet": false, "largest_spin_moment_within_a_sphere_μB": 4.32, "best_other_order_less_best_altermagnet_meV_per_magnetic_atom": -1.0}, "structure": {"cell": {"a": 7.996, "b": 13.307, "c": 12.618, "beta": 116.21}, "sites": [["Cs", "4e", 0.0606, 0.1216, 0.1353], ["Cs", "4e", 0.429, 0.1254, 0.8431], ["Mn", "4e", 0.2465, 0.1448, 0.4865], ["P", "4e", 0.0831, 0.5922, 0.9132], ["P", "4e", 0.1088, 0.6876, 0.7034], ["P", "4e", 0.4273, 0.6738, 0.331], ["P", "4e", 0.4466, 0.574, 0.1215], ["O", "4e", 0.0596, 0.2461, 0.3466], ["O", "4e", 0.0867, 0.0155, 0.3828], ["O", "4e", 0.0931, 0.1366, 0.5938], ["O", "4e", 0.1149, 0.5977, 0.6364], ["O", "4e", 0.1536, 0.6619, 0.8378], ["O", "4e", 0.2413, 0.6171, 0.0427], ["O", "4e", 0.2932, 0.7482, 0.229], ["O", "4e", 0.3339, 0.6231, 0.3946], ["O", "4e", 0.392, 0.2274, 0.1004], ["O", "4e", 0.4147, 0.1429, 0.3899], ["O", "4e", 0.4525, 0.0362, 0.6046], ["O", "4e", 0.4623, 0.5885, 0.2519]], "relaxed_in": "r²SCAN+U (U = 1.7 eV on Mn)", "starting_structure": "a measured one from the Crystallography Open Database"}, "ground_state": {"method": "r²SCAN+U", "program": "dft", "energy_above_hull_meV_per_atom": 0, "magnetic_order": "antiferromagnetic"}, "notes_on_the_results": {"notes": ["In the calculated order, spins are opposed in all of the Mn–Mn pairs at 5.49 Å and in all at 5.63 Å. The real crystal's pattern can be another.", "It isn't an altermagnet, since an inversion takes one spin's atoms to the other's, which makes the two spins' bands the same at every k-point. Of the orders that were searched, the best altermagnet lies 1 meV per Mn higher. That compares the best order of each sort on the structure and k-points of the search's rougher runs, and so leaves out what each gains by relaxing."]}}